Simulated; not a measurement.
{"material": "amorphous Ti₀.₈Tb₀.₂O₁.₃₈N₀.₃₅ on 4H-SiC", "family": "amorphous insulators on GaN and silicon carbide", "design": {"channel": "4H-SiC", "host": "Ti", "guest": "Tb", "share": 0.2, "nitrogen": 0.2}, "what": "one periodic stack of amorphous Ti₀.₈Tb₀.₂O₁.₃₈N₀.₃₅ and 4H-SiC(0001), with two interfaces", "formula": "Tb7Ti29C120H24N15O58Si120", "method": "Quenched from the melt with the learned potential PET-MAD, and partly relaxed in r²SCAN (our DFT code) with the channel's inner planes held. The barriers use this stack's line-up, HSE06 edges for the channel, and dielectric-dependent PBE0 edges for the vibrating glass. The channel is two mirrored halves, whose backs are capped with hydrogen and face each other across a gap.", "check_against_measurements": {"summary": "Barriers for holes were compared with 18 photoemission values from three groups, mostly of simple oxides on GaN. A change of insulator within one group's values was 0.63 eV off, against 1.03 eV for predicting no change, but among the metal oxides alone it was hardly better than predicting no change. Barriers for electrons failed the same check (1.6 eV off, no better than no change), and oxynitrides, the interface's own dipole and the other properties are unchecked.", "properties": {"barrier for holes": {"bar": "missed, with an error in a change of 0.63 eV, where 0.5 was allowed and predicting no change gives 1.03", "least_change_taken_as_resolved": "0.65 eV"}}, "failed": {"barrier for electrons": "an error in a change of 1.63 eV, against a bar of 0.50 and 1.60 for predicting no change"}}, "known_limit": "Against 12 measured cases on GaN and SiC, ten of this method's conduction edges were within about 0.8 eV, as often high as low. MgO's was about 3 eV too low, and that of an oxide of Al and Ti 1.5 eV too high. So a change in the barrier for electrons between insulators was no better than predicting none. Where our DFT code holds a lanthanide's 4f shell in the core, it uses pslibrary's PAW files with an added f projector. That projector was set by agreement with VASP, so a repeat in VASP isn't wholly independent.", "caveats": ["The learned potential treated Tb as Y. DFT has Tb with its 4f shell in the core, so the edges leave out any 4f levels.", "By our own rule, a cell is partly crystallised if its cations' strongest Bragg peak is over half a perfect crystal's. Glassy ones have 0.15 to 0.4 of it, and some lie between.", "The hybrid's gaps of these glasses can miss those of real films by about 2 eV either way. Silica's is 9.9 eV against a measured 8.9 (Afanas'ev and Stesmans, 2000), and MgO's barriers on GaN are 2.3 eV for holes and 0.1 for electrons, against a measured 1.2 and 2.8 (Supardan and colleagues, 2019)."], "quench_ps": 13.8, "partly_crystallised": false, "strongest_bragg_peak_of_the_cations": 0.293, "barriers_ev": {"electrons": -0.926, "holes": 1.402}, "r2scan_gap_at_one_k_point_ev": 1.19, "largest_force_left_ev_angstrom": 0.117, "structure_from_learned_potential": {"lattice_angstrom": [[9.228, 5.328, 0.0], [-9.228, 5.328, 0.0], [0.0, 0.0, 43.403]], "sites_fractional": [["Si", 0.0028, 0.5073, 0.6318], ["Si", 0.1631, 0.8356, 0.6295], ["Si", 0.9991, 0.0065, 0.6318], ["Si", 0.167, 0.3377, 0.6323], ["Si", 0.3342, 0.6738, 0.6336], ["Si", 0.3263, 0.165, 0.6291], ["Si", 0.4932, 0.5023, 0.6308], ["Si", 0.6626, 0.8365, 0.6315], ["Si", 0.4997, 0.0032, 0.6296], ["Si", 0.6622, 0.3389, 0.6326], ["Si", 0.8277, 0.6728, 0.6333], ["Si", 0.8352, 0.1763, 0.6334], ["C", 0.1678, 0.6706, 0.6166], ["C", 0.3317, 0.001, 0.6158], ["C", 0.1631, 0.1709, 0.6158], ["C", 0.3299, 0.5054, 0.6173], ["C", 0.4982, 0.8355, 0.6163], ["C", 0.4957, 0.3353, 0.6167], ["C", 0.6627, 0.669, 0.6169], ["C", 0.8311, 0.0053, 0.6182], ["C", 0.6675, 0.1737, 0.6177], ["C", 0.8327, 0.5059, 0.6189], ["C", 0.9955, 0.837, 0.6173], ["C", 0.0007, 0.3391, 0.6174], ["Si", 0.1672, 0.6668, 0.5735], ["Si", 0.333, 0.9998, 0.5728], ["Si", 0.1657, 0.1676, 0.5731], ["Si", 0.3324, 0.5011, 0.5738], ["Si", 0.4993, 0.8328, 0.5734], ["Si", 0.4994, 0.3338, 0.5734], ["Si", 0.6661, 0.6671, 0.5736], ["Si", 0.833, 0.0013, 0.5741], ["Si", 0.6676, 0.1684, 0.5739], ["Si", 0.8333, 0.5012, 0.5743], ["Si", 0.9986, 0.8337, 0.5737], ["Si", 0.0002, 0.3342, 0.5739], ["C", 0.1667, 0.5, 0.559], ["C", 0.3333, 0.8333, 0.559], ["C", 0.1667, 1.0, 0.559], ["C", 0.3333, 0.3333, 0.559], ["C", 0.5, 0.6667, 0.559], ["C", 0.5, 0.1667, 0.559], ["C", 0.6667, 0.5, 0.559], ["C", 0.8333, 0.8333, 0.559], ["C", 0.6667, 1.0, 0.559], ["C", 0.8333, 0.3333, 0.559], ["C", 0.0, 0.6667, 0.559], ["C", 0.0, 0.1667, 0.559], ["Si", 0.1667, 0.5, 0.5154], ["Si", 0.3333, 0.8333, 0.5154], ["Si", 0.1667, 1.0, 0.5154], ["Si", 0.3333, 0.3333, 0.5154], ["Si", 0.5, 0.6667, 0.5154], ["Si", 0.5, 0.1667, 0.5154], ["Si", 0.6667, 0.5, 0.5154], ["Si", 0.8333, 0.8333, 0.5154], ["Si", 0.6667, 1.0, 0.5154], ["Si", 0.8333, 0.3333, 0.5154], ["Si", 0.0, 0.6667, 0.5154], ["Si", 0.0, 0.1667, 0.5154], ["C", 0.1667, 0.6667, 0.5008], ["C", 0.3333, 0.0, 0.5008], ["C", 0.1667, 0.1667, 0.5008], ["C", 0.3333, 0.5, 0.5008], ["C", 0.5, 0.8333, 0.5008], ["C", 0.5, 0.3333, 0.5008], ["C", 0.6667, 0.6667, 0.5008], ["C", 0.8333, 0.0, 0.5008], ["C", 0.6667, 0.1667, 0.5008], ["C", 0.8333, 0.5, 0.5008], ["C", 0.0, 0.8333, 0.5008], ["C", 0.0, 0.3333, 0.5008], ["Si", 0.1667, 0.6667, 0.4573], ["Si", 0.3333, 0.0, 0.4573], ["Si", 0.1667, 0.1667, 0.4573], ["Si", 0.3333, 0.5, 0.4573], ["Si", 0.5, 0.8333, 0.4573], ["Si", 0.5, 0.3333, 0.4573], ["Si", 0.6667, 0.6667, 0.4573], ["Si", 0.8333, 0.0, 0.4573], ["Si", 0.6667, 0.1667, 0.4573], ["Si", 0.8333, 0.5, 0.4573], ["Si", 0.0, 0.8333, 0.4573], ["Si", 0.0, 0.3333, 0.4573], ["C", 1.0, 0.5, 0.443], ["C", 0.1667, 0.8333, 0.443], ["C", 0.0, 0.0, 0.443], ["C", 0.1667, 0.3333, 0.443], ["C", 0.3333, 0.6667, 0.443], ["C", 0.3333, 0.1667, 0.443], ["C", 0.5, 0.5, 0.443], ["C", 0.6667, 0.8333, 0.443], ["C", 0.5, 1.0, 0.443], ["C", 0.6667, 0.3333, 0.443], ["C", 0.8333, 0.6667, 0.443], ["C", 0.8333, 0.1667, 0.443], ["Si", 1.0, 0.5, 0.3993], ["Si", 0.1667, 0.8333, 0.3993], ["Si", 0.0, 0.0, 0.3993], ["Si", 0.1667, 0.3333, 0.3993], ["Si", 0.3333, 0.6667, 0.3993], ["Si", 0.3333, 0.1667, 0.3993], ["Si", 0.5, 0.5, 0.3993], ["Si", 0.6667, 0.8333, 0.3993], ["Si", 0.5, 1.0, 0.3993], ["Si", 0.6667, 0.3333, 0.3993], ["Si", 0.8333, 0.6667, 0.3993], ["Si", 0.8333, 0.1667, 0.3993], ["C", 0.1667, 0.6667, 0.3848], ["C", 0.3333, 0.0, 0.3848], ["C", 0.1667, 0.1667, 0.3848], ["C", 0.3333, 0.5, 0.3848], ["C", 0.5, 0.8333, 0.3848], ["C", 0.5, 0.3333, 0.3848], ["C", 0.6667, 0.6667, 0.3848], ["C", 0.8333, 0.0, 0.3848], ["C", 0.6667, 0.1667, 0.3848], ["C", 0.8333, 0.5, 0.3848], ["C", 0.0, 0.8333, 0.3848], ["C", 0.0, 0.3333, 0.3848], ["H", 0.1667, 0.6667, 0.3602], ["H", 0.3333, 0.0, 0.3602], ["H", 0.1667, 0.1667, 0.3602], ["H", 0.3333, 0.5, 0.3602], ["H", 0.5, 0.8333, 0.3602], ["H", 0.5, 0.3333, 0.3602], ["H", 0.6667, 0.6667, 0.3602], ["H", 0.8333, 0.0, 0.3602], ["H", 0.6667, 0.1667, 0.3602], ["H", 0.8333, 0.5, 0.3602], ["H", 0.0, 0.8333, 0.3602], ["H", 0.0, 0.3333, 0.3602], ["Si", 0.0024, 0.4944, 0.9989], ["Si", 0.1719, 0.8369, 0.9981], ["Si", 0.0055, 0.0004, 0.9997], ["Si", 0.1697, 0.3316, 0.9999], ["Si", 0.3353, 0.6663, 0.9991], ["Si", 0.342, 0.1731, 0.9995], ["Si", 0.5015, 0.5019, 0.9997], ["Si", 0.6718, 0.834, 0.9994], ["Si", 0.5054, 0.0016, 0.9992], ["Si", 0.6715, 0.3358, 0.9992], ["Si", 0.8348, 0.667, 0.9991], ["Si", 0.8337, 0.1638, 0.9987], ["C", 0.1687, 0.6676, 0.0128], ["C", 0.338, 0.0018, 0.0132], ["C", 0.1707, 0.1661, 0.0141], ["C", 0.3337, 0.4998, 0.0144], ["C", 0.5034, 0.8338, 0.0137], ["C", 0.5052, 0.3372, 0.0146], ["C", 0.6697, 0.6678, 0.0144], ["C", 0.8376, 0.9999, 0.0138], ["C", 0.6697, 0.1672, 0.0139], ["C", 0.8384, 0.502, 0.0138], ["C", 0.0038, 0.8336, 0.0137], ["C", 0.001, 0.3293, 0.0145], ["Si", 0.1668, 0.6669, 0.0572], ["Si", 0.3342, 0.0002, 0.0573], ["Si", 0.1672, 0.1665, 0.0578], ["Si", 0.3331, 0.5, 0.0578], ["Si", 0.5006, 0.8333, 0.0576], ["Si", 0.501, 0.3342, 0.0578], ["Si", 0.6673, 0.6669, 0.0578], ["Si", 0.8341, 0.0, 0.0577], ["Si", 0.6672, 0.1668, 0.0576], ["Si", 0.8342, 0.5005, 0.0574], ["Si", 0.0007, 0.8332, 0.0576], ["Si", 0.9998, 0.3325, 0.0577], ["C", 0.1667, 0.5, 0.0724], ["C", 0.3333, 0.8333, 0.0724], ["C", 0.1667, 1.0, 0.0724], ["C", 0.3333, 0.3333, 0.0724], ["C", 0.5, 0.6667, 0.0724], ["C", 0.5, 0.1667, 0.0724], ["C", 0.6667, 0.5, 0.0724], ["C", 0.8333, 0.8333, 0.0724], ["C", 0.6667, 1.0, 0.0724], ["C", 0.8333, 0.3333, 0.0724], ["C", 0.0, 0.6667, 0.0724], ["C", 0.0, 0.1667, 0.0724], ["Si", 0.1667, 0.5, 0.116], ["Si", 0.3333, 0.8333, 0.116], ["Si", 0.1667, 1.0, 0.116], ["Si", 0.3333, 0.3333, 0.116], ["Si", 0.5, 0.6667, 0.116], ["Si", 0.5, 0.1667, 0.116], ["Si", 0.6667, 0.5, 0.116], ["Si", 0.8333, 0.8333, 0.116], ["Si", 0.6667, 1.0, 0.116], ["Si", 0.8333, 0.3333, 0.116], ["Si", 0.0, 0.6667, 0.116], ["Si", 0.0, 0.1667, 0.116], ["C", 0.1667, 0.6667, 0.1306], ["C", 0.3333, 0.0, 0.1306], ["C", 0.1667, 0.1667, 0.1306], ["C", 0.3333, 0.5, 0.1306], ["C", 0.5, 0.8333, 0.1306], ["C", 0.5, 0.3333, 0.1306], ["C", 0.6667, 0.6667, 0.1306], ["C", 0.8333, 0.0, 0.1306], ["C", 0.6667, 0.1667, 0.1306], ["C", 0.8333, 0.5, 0.1306], ["C", 0.0, 0.8333, 0.1306], ["C", 0.0, 0.3333, 0.1306], ["Si", 0.1667, 0.6667, 0.174], ["Si", 0.3333, 0.0, 0.174], ["Si", 0.1667, 0.1667, 0.174], ["Si", 0.3333, 0.5, 0.174], ["Si", 0.5, 0.8333, 0.174], ["Si", 0.5, 0.3333, 0.174], ["Si", 0.6667, 0.6667, 0.174], ["Si", 0.8333, 0.0, 0.174], ["Si", 0.6667, 0.1667, 0.174], ["Si", 0.8333, 0.5, 0.174], ["Si", 0.0, 0.8333, 0.174], ["Si", 0.0, 0.3333, 0.174], ["C", 1.0, 0.5, 0.1884], ["C", 0.1667, 0.8333, 0.1884], ["C", 0.0, 0.0, 0.1884], ["C", 0.1667, 0.3333, 0.1884], ["C", 0.3333, 0.6667, 0.1884], ["C", 0.3333, 0.1667, 0.1884], ["C", 0.5, 0.5, 0.1884], ["C", 0.6667, 0.8333, 0.1884], ["C", 0.5, 1.0, 0.1884], ["C", 0.6667, 0.3333, 0.1884], ["C", 0.8333, 0.6667, 0.1884], ["C", 0.8333, 0.1667, 0.1884], ["Si", 1.0, 0.5, 0.232], ["Si", 0.1667, 0.8333, 0.232], ["Si", 0.0, 0.0, 0.232], ["Si", 0.1667, 0.3333, 0.232], ["Si", 0.3333, 0.6667, 0.232], ["Si", 0.3333, 0.1667, 0.232], ["Si", 0.5, 0.5, 0.232], ["Si", 0.6667, 0.8333, 0.232], ["Si", 0.5, 1.0, 0.232], ["Si", 0.6667, 0.3333, 0.232], ["Si", 0.8333, 0.6667, 0.232], ["Si", 0.8333, 0.1667, 0.232], ["C", 0.1667, 0.6667, 0.2466], ["C", 0.3333, 0.0, 0.2466], ["C", 0.1667, 0.1667, 0.2466], ["C", 0.3333, 0.5, 0.2466], ["C", 0.5, 0.8333, 0.2466], ["C", 0.5, 0.3333, 0.2466], ["C", 0.6667, 0.6667, 0.2466], ["C", 0.8333, 0.0, 0.2466], ["C", 0.6667, 0.1667, 0.2466], ["C", 0.8333, 0.5, 0.2466], ["C", 0.0, 0.8333, 0.2466], ["C", 0.0, 0.3333, 0.2466], ["H", 0.1667, 0.6667, 0.2712], ["H", 0.3333, 0.0, 0.2712], ["H", 0.1667, 0.1667, 0.2712], ["H", 0.3333, 0.5, 0.2712], ["H", 0.5, 0.8333, 0.2712], ["H", 0.5, 0.3333, 0.2712], ["H", 0.6667, 0.6667, 0.2712], ["H", 0.8333, 0.0, 0.2712], ["H", 0.6667, 0.1667, 0.2712], ["H", 0.8333, 0.5, 0.2712], ["H", 0.0, 0.8333, 0.2712], ["H", 0.0, 0.3333, 0.2712], ["Ti", 0.1544, 0.4204, 0.7619], ["O", 0.8088, 0.6837, 0.6709], ["O", 0.7669, 0.0976, 0.7717], ["Ti", 0.508, 0.4839, 0.7606], ["O", 0.3147, 0.0989, 0.826], ["Ti", 0.9103, 0.0917, 0.8034], ["O", 0.1602, 0.32, 0.962], ["O", 0.1731, 0.8452, 0.9596], ["N", 0.2935, 0.3334, 0.841], ["Ti", 0.1713, 0.1549, 0.6921], ["O", 0.6771, 0.342, 0.9622], ["O", 0.6271, 0.4144, 0.7403], ["O", 0.1621, 0.0503, 0.7267], ["O", 0.5951, 0.6203, 0.9053], ["O", 0.3251, 0.8749, 0.7156], ["N", 0.6796, 0.8402, 0.9583], ["O", 0.8517, 0.3457, 0.7249], ["O", 0.0711, 0.4027, 0.8446], ["O", 0.8198, 0.9318, 0.8962], ["O", 0.5569, 0.1841, 0.7869], ["O", 0.0755, 0.2636, 0.7878], ["Ti", 0.5643, 0.4237, 0.698], ["O", 0.6468, 0.3541, 0.6698], ["O", 0.3478, 0.6719, 0.9612], ["Ti", 0.509, 0.9089, 0.7014], ["N", 0.5015, 0.5196, 0.9606], ["O", 0.326, 0.4473, 0.743], ["O", 0.0241, 0.5202, 0.6699], ["O", 0.1271, 0.1215, 0.8937], ["O", 0.8548, 0.2064, 0.6708], ["Ti", 0.6368, 0.8606, 0.7634], ["Ti", 0.662, 0.0145, 0.9357], ["Ti", 0.1357, 0.2789, 0.866], ["N", 0.6167, 0.257, 0.8461], ["Ti", 0.2627, 0.9187, 0.8437], ["O", 0.3506, 0.1852, 0.9623], ["Ti", 0.7832, 0.1553, 0.7312], ["O", 0.4557, 0.222, 0.9025], ["O", 0.507, 0.7123, 0.8488], ["Tb", 0.0039, 0.6497, 0.9347], ["N", 0.3415, 0.6875, 0.674], ["Tb", 0.4, 0.1238, 0.7434], ["N", 0.2651, 0.5607, 0.7917], ["Tb", 0.5972, 0.4232, 0.929], ["O", 0.5074, 0.0009, 0.6665], ["O", 0.0007, 0.2218, 0.7246], ["Tb", 0.2621, 0.753, 0.7611], ["O", 0.5836, 0.0897, 0.7237], ["Ti", 0.3842, 0.581, 0.7059], ["N", 0.78, 0.7276, 0.8505], ["Ti", 0.0944, 0.5459, 0.8187], ["O", 0.521, 0.0031, 0.9607], ["Ti", 0.6345, 0.77, 0.8805], ["O", 0.2283, 0.7447, 0.8233], ["N", 0.1663, 0.3313, 0.6726], ["O", 0.0466, 0.0256, 0.7857], ["O", 0.0567, 0.7008, 0.7296], ["Tb", 0.8514, 0.3334, 0.8684], ["Ti", 0.9841, 0.9675, 0.8728], ["Ti", 0.214, 0.1978, 0.8105], ["Ti", 0.7468, 0.6972, 0.8066], ["O", 0.8403, 0.5192, 0.896], ["O", 0.2956, 0.138, 0.6657], ["Tb", 0.2385, 0.0434, 0.9266], ["Ti", 0.9046, 0.6711, 0.8657], ["O", 0.656, 0.8356, 0.6691], ["O", 0.4508, 0.7439, 0.7326], ["O", 0.5467, 0.8374, 0.9077], ["O", 0.0177, 0.3186, 0.8999], ["O", 0.3926, 0.2851, 0.7108], ["Ti", 0.1636, 0.7044, 0.6949], ["O", 0.015, 0.4948, 0.7792], ["N", 0.836, 0.6805, 0.9587], ["O", 0.9794, 0.8172, 0.9047], ["O", 0.7777, 0.8918, 0.7967], ["N", 0.5018, 0.8806, 0.7879], ["O", 0.3738, 0.2847, 0.7801], ["O", 0.149, 0.8192, 0.6668], ["Ti", 0.8546, 0.8427, 0.9389], ["O", 0.7931, 0.145, 0.8294], ["Ti", 0.0058, 0.3159, 0.9426], ["O", 0.8824, 0.8316, 0.7301], ["Ti", 0.5182, 0.2923, 0.8157], ["O", 0.4786, 0.4991, 0.6684], ["N", 0.8292, 0.1521, 0.9582], ["Ti", 0.0214, 0.3509, 0.6942], ["O", 0.0661, 0.8574, 0.8503], ["O", 0.9341, 0.5511, 0.8386], ["N", 0.5837, 0.6068, 0.7189], ["O", 0.0089, 0.0196, 0.6696], ["Tb", 0.861, 0.5279, 0.7524], ["Ti", 0.61, 0.077, 0.8127], ["O", 0.3076, 0.9544, 0.8849], ["Ti", 0.437, 0.7011, 0.8105], ["N", 0.022, 0.1092, 0.8406], ["Ti", 0.5022, 0.6722, 0.9412], ["O", 0.6743, 0.1386, 0.8996], ["O", 0.8982, 0.7198, 0.7832], ["N", 0.0059, 0.4751, 0.9595], ["O", 0.2282, 0.9304, 0.7703], ["N", 0.5628, 0.6637, 0.7831], ["O", 0.0053, 0.9901, 0.9605], ["Ti", 0.0493, 0.9061, 0.7571], ["O", 0.4752, 0.979, 0.8429], ["Ti", 0.514, 0.1195, 0.8793], ["Ti", 0.7479, 0.775, 0.7008], ["O", 0.6357, 0.4822, 0.7998], ["O", 0.1684, 0.5311, 0.7216], ["O", 0.703, 0.9379, 0.7214]]}, "structure_after_r2scan": {"lattice_angstrom": [[9.228, 5.328, 0.0], [-9.228, 5.328, 0.0], [0.0, 0.0, 43.403]], "sites_fractional": [["Si", 0.0008, 0.5025, 0.6316], ["Si", 0.1619, 0.8323, 0.6299], ["Si", 0.9991, 0.0036, 0.6319], ["Si", 0.1683, 0.3356, 0.6321], ["Si", 0.3338, 0.6704, 0.6329], ["Si", 0.3257, 0.1629, 0.6303], ["Si", 0.4928, 0.4974, 0.6302], ["Si", 0.6604, 0.8308, 0.6311], ["Si", 0.4989, 0.9997, 0.6301], ["Si", 0.6618, 0.3342, 0.6321], ["Si", 0.8276, 0.6688, 0.6326], ["Si", 0.8338, 0.1703, 0.6337], ["C", 0.1662, 0.6673, 0.6168], ["C", 0.3309, 0.9989, 0.6167], ["C", 0.1631, 0.1681, 0.6161], ["C", 0.3306, 0.5029, 0.617], ["C", 0.4977, 0.8332, 0.6162], ["C", 0.4954, 0.3315, 0.6168], ["C", 0.6619, 0.6649, 0.6168], ["C", 0.83, 0.0007, 0.6187], ["C", 0.667, 0.1696, 0.6181], ["C", 0.8319, 0.5021, 0.6188], ["C", 0.9955, 0.8346, 0.6175], ["C", 0.9994, 0.3347, 0.6177], ["Si", 0.1671, 0.6664, 0.5734], ["Si", 0.3329, 0.9996, 0.5732], ["Si", 0.1658, 0.1671, 0.5732], ["Si", 0.3325, 0.5007, 0.5735], ["Si", 0.4991, 0.8325, 0.5732], ["Si", 0.4991, 0.3328, 0.5734], ["Si", 0.6658, 0.6662, 0.5734], ["Si", 0.8328, 0.0004, 0.5741], ["Si", 0.6673, 0.1675, 0.5739], ["Si", 0.8332, 0.5005, 0.5741], ["Si", 0.9987, 0.8335, 0.5736], ["Si", 0.9999, 0.3333, 0.5739], ["C", 0.1667, 0.5, 0.559], ["C", 0.3333, 0.8333, 0.559], ["C", 0.1667, 1.0, 0.559], ["C", 0.3333, 0.3333, 0.559], ["C", 0.5, 0.6667, 0.559], ["C", 0.5, 0.1667, 0.559], ["C", 0.6667, 0.5, 0.559], ["C", 0.8333, 0.8333, 0.559], ["C", 0.6667, 1.0, 0.559], ["C", 0.8333, 0.3333, 0.559], ["C", 0.0, 0.6667, 0.559], ["C", 0.0, 0.1667, 0.559], ["Si", 0.1667, 0.5, 0.5154], ["Si", 0.3333, 0.8333, 0.5154], ["Si", 0.1667, 1.0, 0.5154], ["Si", 0.3333, 0.3333, 0.5154], ["Si", 0.5, 0.6667, 0.5154], ["Si", 0.5, 0.1667, 0.5154], ["Si", 0.6667, 0.5, 0.5154], ["Si", 0.8333, 0.8333, 0.5154], ["Si", 0.6667, 1.0, 0.5154], ["Si", 0.8333, 0.3333, 0.5154], ["Si", 0.0, 0.6667, 0.5154], ["Si", 0.0, 0.1667, 0.5154], ["C", 0.1667, 0.6667, 0.5008], ["C", 0.3333, 0.0, 0.5008], ["C", 0.1667, 0.1667, 0.5008], ["C", 0.3333, 0.5, 0.5008], ["C", 0.5, 0.8333, 0.5008], ["C", 0.5, 0.3333, 0.5008], ["C", 0.6667, 0.6667, 0.5008], ["C", 0.8333, 0.0, 0.5008], ["C", 0.6667, 0.1667, 0.5008], ["C", 0.8333, 0.5, 0.5008], ["C", 0.0, 0.8333, 0.5008], ["C", 0.0, 0.3333, 0.5008], ["Si", 0.1667, 0.6667, 0.4573], ["Si", 0.3333, 0.0, 0.4573], ["Si", 0.1667, 0.1667, 0.4573], ["Si", 0.3333, 0.5, 0.4573], ["Si", 0.5, 0.8333, 0.4573], ["Si", 0.5, 0.3333, 0.4573], ["Si", 0.6667, 0.6667, 0.4573], ["Si", 0.8333, 0.0, 0.4573], ["Si", 0.6667, 0.1667, 0.4573], ["Si", 0.8333, 0.5, 0.4573], ["Si", 0.0, 0.8333, 0.4573], ["Si", 0.0, 0.3333, 0.4573], ["C", 1.0, 0.5, 0.443], ["C", 0.1667, 0.8333, 0.443], ["C", 0.0, 0.0, 0.443], ["C", 0.1667, 0.3333, 0.443], ["C", 0.3333, 0.6667, 0.443], ["C", 0.3333, 0.1667, 0.443], ["C", 0.5, 0.5, 0.443], ["C", 0.6667, 0.8333, 0.443], ["C", 0.5, 1.0, 0.443], ["C", 0.6667, 0.3333, 0.443], ["C", 0.8333, 0.6667, 0.443], ["C", 0.8333, 0.1667, 0.443], ["Si", 1.0, 0.5, 0.3993], ["Si", 0.1667, 0.8333, 0.3993], ["Si", 0.0, 0.0, 0.3993], ["Si", 0.1667, 0.3333, 0.3993], ["Si", 0.3333, 0.6667, 0.3993], ["Si", 0.3333, 0.1667, 0.3993], ["Si", 0.5, 0.5, 0.3993], ["Si", 0.6667, 0.8333, 0.3993], ["Si", 0.5, 1.0, 0.3993], ["Si", 0.6667, 0.3333, 0.3993], ["Si", 0.8333, 0.6667, 0.3993], ["Si", 0.8333, 0.1667, 0.3993], ["C", 0.1667, 0.6667, 0.3848], ["C", 0.3333, 0.0, 0.3848], ["C", 0.1667, 0.1667, 0.3848], ["C", 0.3333, 0.5, 0.3848], ["C", 0.5, 0.8333, 0.3848], ["C", 0.5, 0.3333, 0.3848], ["C", 0.6667, 0.6667, 0.3848], ["C", 0.8333, 0.0, 0.3848], ["C", 0.6667, 0.1667, 0.3848], ["C", 0.8333, 0.5, 0.3848], ["C", 0.0, 0.8333, 0.3848], ["C", 0.0, 0.3333, 0.3848], ["H", 0.1667, 0.6667, 0.3602], ["H", 0.3333, 0.0, 0.3602], ["H", 0.1667, 0.1667, 0.3602], ["H", 0.3333, 0.5, 0.3602], ["H", 0.5, 0.8333, 0.3602], ["H", 0.5, 0.3333, 0.3602], ["H", 0.6667, 0.6667, 0.3602], ["H", 0.8333, 0.0, 0.3602], ["H", 0.6667, 0.1667, 0.3602], ["H", 0.8333, 0.5, 0.3602], ["H", 0.0, 0.8333, 0.3602], ["H", 0.0, 0.3333, 0.3602], ["Si", 0.0019, 0.4922, 0.999], ["Si", 0.1695, 0.8322, 0.9987], ["Si", 0.0044, 0.9988, 0.0008], ["Si", 0.168, 0.3297, 0.0005], ["Si", 0.3349, 0.6649, 0.9996], ["Si", 0.34, 0.1713, 0.9995], ["Si", 0.4999, 0.5015, 0.0013], ["Si", 0.6703, 0.8321, 0.9999], ["Si", 0.5038, 0.9995, 0.9997], ["Si", 0.6712, 0.3351, 0.9993], ["Si", 0.8343, 0.666, 0.9997], ["Si", 0.8319, 0.1613, 0.9994], ["C", 0.1679, 0.6648, 0.0132], ["C", 0.3364, 0.0001, 0.0129], ["C", 0.1704, 0.1651, 0.0143], ["C", 0.3313, 0.4982, 0.015], ["C", 0.5025, 0.8326, 0.014], ["C", 0.504, 0.3351, 0.0147], ["C", 0.6693, 0.6669, 0.015], ["C", 0.8363, 0.9982, 0.0143], ["C", 0.6682, 0.1662, 0.014], ["C", 0.8378, 0.5004, 0.0138], ["C", 0.0032, 0.8321, 0.0143], ["C", 0.9997, 0.3273, 0.0147], ["Si", 0.1666, 0.6661, 0.0573], ["Si", 0.3339, 1.0, 0.0574], ["Si", 0.1673, 0.1663, 0.0579], ["Si", 0.3324, 0.4995, 0.0581], ["Si", 0.5005, 0.8331, 0.0577], ["Si", 0.5007, 0.3336, 0.0579], ["Si", 0.6674, 0.6669, 0.0581], ["Si", 0.8337, 0.9996, 0.0579], ["Si", 0.667, 0.1667, 0.0577], ["Si", 0.8342, 0.5003, 0.0575], ["Si", 0.0005, 0.8327, 0.0578], ["Si", 0.9995, 0.332, 0.058], ["C", 0.1667, 0.5, 0.0724], ["C", 0.3333, 0.8333, 0.0724], ["C", 0.1667, 1.0, 0.0724], ["C", 0.3333, 0.3333, 0.0724], ["C", 0.5, 0.6667, 0.0724], ["C", 0.5, 0.1667, 0.0724], ["C", 0.6667, 0.5, 0.0724], ["C", 0.8333, 0.8333, 0.0724], ["C", 0.6667, 1.0, 0.0724], ["C", 0.8333, 0.3333, 0.0724], ["C", 0.0, 0.6667, 0.0724], ["C", 0.0, 0.1667, 0.0724], ["Si", 0.1667, 0.5, 0.116], ["Si", 0.3333, 0.8333, 0.116], ["Si", 0.1667, 1.0, 0.116], ["Si", 0.3333, 0.3333, 0.116], ["Si", 0.5, 0.6667, 0.116], ["Si", 0.5, 0.1667, 0.116], ["Si", 0.6667, 0.5, 0.116], ["Si", 0.8333, 0.8333, 0.116], ["Si", 0.6667, 1.0, 0.116], ["Si", 0.8333, 0.3333, 0.116], ["Si", 0.0, 0.6667, 0.116], ["Si", 0.0, 0.1667, 0.116], ["C", 0.1667, 0.6667, 0.1306], ["C", 0.3333, 0.0, 0.1306], ["C", 0.1667, 0.1667, 0.1306], ["C", 0.3333, 0.5, 0.1306], ["C", 0.5, 0.8333, 0.1306], ["C", 0.5, 0.3333, 0.1306], ["C", 0.6667, 0.6667, 0.1306], ["C", 0.8333, 0.0, 0.1306], ["C", 0.6667, 0.1667, 0.1306], ["C", 0.8333, 0.5, 0.1306], ["C", 0.0, 0.8333, 0.1306], ["C", 0.0, 0.3333, 0.1306], ["Si", 0.1667, 0.6667, 0.174], ["Si", 0.3333, 0.0, 0.174], ["Si", 0.1667, 0.1667, 0.174], ["Si", 0.3333, 0.5, 0.174], ["Si", 0.5, 0.8333, 0.174], ["Si", 0.5, 0.3333, 0.174], ["Si", 0.6667, 0.6667, 0.174], ["Si", 0.8333, 0.0, 0.174], ["Si", 0.6667, 0.1667, 0.174], ["Si", 0.8333, 0.5, 0.174], ["Si", 0.0, 0.8333, 0.174], ["Si", 0.0, 0.3333, 0.174], ["C", 1.0, 0.5, 0.1884], ["C", 0.1667, 0.8333, 0.1884], ["C", 0.0, 0.0, 0.1884], ["C", 0.1667, 0.3333, 0.1884], ["C", 0.3333, 0.6667, 0.1884], ["C", 0.3333, 0.1667, 0.1884], ["C", 0.5, 0.5, 0.1884], ["C", 0.6667, 0.8333, 0.1884], ["C", 0.5, 1.0, 0.1884], ["C", 0.6667, 0.3333, 0.1884], ["C", 0.8333, 0.6667, 0.1884], ["C", 0.8333, 0.1667, 0.1884], ["Si", 1.0, 0.5, 0.232], ["Si", 0.1667, 0.8333, 0.232], ["Si", 0.0, 0.0, 0.232], ["Si", 0.1667, 0.3333, 0.232], ["Si", 0.3333, 0.6667, 0.232], ["Si", 0.3333, 0.1667, 0.232], ["Si", 0.5, 0.5, 0.232], ["Si", 0.6667, 0.8333, 0.232], ["Si", 0.5, 1.0, 0.232], ["Si", 0.6667, 0.3333, 0.232], ["Si", 0.8333, 0.6667, 0.232], ["Si", 0.8333, 0.1667, 0.232], ["C", 0.1667, 0.6667, 0.2466], ["C", 0.3333, 0.0, 0.2466], ["C", 0.1667, 0.1667, 0.2466], ["C", 0.3333, 0.5, 0.2466], ["C", 0.5, 0.8333, 0.2466], ["C", 0.5, 0.3333, 0.2466], ["C", 0.6667, 0.6667, 0.2466], ["C", 0.8333, 0.0, 0.2466], ["C", 0.6667, 0.1667, 0.2466], ["C", 0.8333, 0.5, 0.2466], ["C", 0.0, 0.8333, 0.2466], ["C", 0.0, 0.3333, 0.2466], ["H", 0.1667, 0.6667, 0.2712], ["H", 0.3333, 0.0, 0.2712], ["H", 0.1667, 0.1667, 0.2712], ["H", 0.3333, 0.5, 0.2712], ["H", 0.5, 0.8333, 0.2712], ["H", 0.5, 0.3333, 0.2712], ["H", 0.6667, 0.6667, 0.2712], ["H", 0.8333, 0.0, 0.2712], ["H", 0.6667, 0.1667, 0.2712], ["H", 0.8333, 0.5, 0.2712], ["H", 0.0, 0.8333, 0.2712], ["H", 0.0, 0.3333, 0.2712], ["Ti", 0.1362, 0.3816, 0.7588], ["O", 0.8092, 0.6754, 0.6704], ["O", 0.7552, 0.0591, 0.7695], ["Ti", 0.4955, 0.4442, 0.7582], ["O", 0.3017, 0.0645, 0.8258], ["Ti", 0.9006, 0.0577, 0.8026], ["O", 0.1557, 0.3145, 0.9626], ["O", 0.1692, 0.8323, 0.9606], ["N", 0.2838, 0.2986, 0.8402], ["Ti", 0.1627, 0.1484, 0.6944], ["O", 0.6758, 0.3423, 0.9621], ["O", 0.6297, 0.3958, 0.7377], ["O", 0.1523, 0.0232, 0.726], ["O", 0.5604, 0.5791, 0.9049], ["O", 0.32, 0.8533, 0.7156], ["N", 0.6755, 0.8364, 0.9588], ["O", 0.8632, 0.3173, 0.7274], ["O", 0.0659, 0.3741, 0.845], ["O", 0.81, 0.8902, 0.8947], ["O", 0.544, 0.1485, 0.7869], ["O", 0.0615, 0.2332, 0.7871], ["Ti", 0.5551, 0.4005, 0.6969], ["O", 0.647, 0.3402, 0.6697], ["O", 0.3498, 0.671, 0.9616], ["Ti", 0.4964, 0.8697, 0.6979], ["N", 0.4969, 0.5189, 0.9626], ["O", 0.3183, 0.4313, 0.7421], ["O", 0.0203, 0.5096, 0.67], ["O", 0.1203, 0.1012, 0.8932], ["O", 0.8541, 0.1924, 0.6718], ["Ti", 0.6275, 0.825, 0.7613], ["Ti", 0.6592, 0.005, 0.9368], ["Ti", 0.1259, 0.2462, 0.8649], ["N", 0.6045, 0.2457, 0.8483], ["Ti", 0.2613, 0.8876, 0.8438], ["O", 0.3506, 0.1854, 0.9618], ["Ti", 0.7632, 0.121, 0.7288], ["O", 0.4374, 0.185, 0.9028], ["O", 0.4868, 0.6736, 0.8484], ["Tb", 0.9958, 0.639, 0.9332], ["N", 0.3399, 0.6805, 0.6739], ["Tb", 0.3856, 0.0877, 0.7424], ["N", 0.2582, 0.5216, 0.7922], ["Tb", 0.542, 0.3786, 0.9329], ["O", 0.5049, 0.9895, 0.6673], ["O", 0.0426, 0.2216, 0.7231], ["Tb", 0.2526, 0.7162, 0.7595], ["O", 0.5783, 0.0685, 0.7243], ["Ti", 0.371, 0.5471, 0.7032], ["N", 0.7632, 0.6821, 0.8484], ["Ti", 0.0972, 0.5115, 0.8169], ["O", 0.5187, 0.9979, 0.961], ["Ti", 0.6178, 0.7292, 0.8796], ["O", 0.2134, 0.7063, 0.8256], ["N", 0.1756, 0.3368, 0.6725], ["O", 0.0354, 0.9944, 0.7847], ["O", 0.0462, 0.6832, 0.7292], ["Tb", 0.8444, 0.3019, 0.8664], ["Ti", 0.9793, 0.9337, 0.874], ["Ti", 0.2044, 0.1624, 0.8099], ["Ti", 0.7341, 0.6643, 0.8048], ["O", 0.8817, 0.5197, 0.8894], ["O", 0.2996, 0.1474, 0.6673], ["Tb", 0.2299, 0.0197, 0.9269], ["Ti", 0.9022, 0.6269, 0.8549], ["O", 0.643, 0.8169, 0.6689], ["O", 0.4434, 0.7172, 0.7306], ["O", 0.5479, 0.8164, 0.9064], ["O", 0.0082, 0.2934, 0.9002], ["O", 0.3873, 0.2741, 0.7153], ["Ti", 0.1572, 0.6937, 0.6941], ["O", 0.0296, 0.4803, 0.7751], ["N", 0.8366, 0.6803, 0.9593], ["O", 0.0013, 0.8347, 0.9103], ["O", 0.7638, 0.8577, 0.7964], ["N", 0.4917, 0.8419, 0.7866], ["O", 0.3626, 0.2529, 0.7792], ["O", 0.1466, 0.8147, 0.6674], ["Ti", 0.8594, 0.8416, 0.9396], ["O", 0.7783, 0.1126, 0.8272], ["Ti", 0.0014, 0.3074, 0.9426], ["O", 0.8636, 0.8034, 0.7316], ["Ti", 0.5103, 0.2638, 0.8153], ["O", 0.4723, 0.4837, 0.6682], ["N", 0.8239, 0.145, 0.9587], ["Ti", 0.0224, 0.3416, 0.6935], ["O", 0.0579, 0.8208, 0.8523], ["O", 0.9084, 0.4939, 0.8291], ["N", 0.5752, 0.5834, 0.7176], ["O", 0.0096, 0.0189, 0.6701], ["Tb", 0.8574, 0.504, 0.7532], ["Ti", 0.5978, 0.0335, 0.8084], ["O", 0.3025, 0.9232, 0.8845], ["Ti", 0.4316, 0.6592, 0.8088], ["N", 0.0103, 0.0767, 0.84], ["Ti", 0.4986, 0.6665, 0.941], ["O", 0.6667, 0.1158, 0.8988], ["O", 0.8939, 0.6921, 0.7841], ["N", 0.003, 0.4682, 0.9596], ["O", 0.2169, 0.8969, 0.7699], ["N", 0.5536, 0.6277, 0.7806], ["O", 0.0038, 0.9898, 0.962], ["Ti", 0.0412, 0.8765, 0.7554], ["O", 0.4701, 0.9567, 0.841], ["Ti", 0.5061, 0.0959, 0.8785], ["Ti", 0.7381, 0.7524, 0.7001], ["O", 0.626, 0.448, 0.7972], ["O", 0.1645, 0.5171, 0.7201], ["O", 0.6948, 0.9116, 0.7195]]}, "definitions": "The barrier for holes is the channel's valence edge less the insulator's, and that for electrons is the insulator's conduction edge less the channel's. By our own rule, the glass's valence edge passes over one filled level for every 20 anions, which in oxides usually puts it 0.2 to 0.7 eV under the highest, and with nitrogen can put it further. Its conduction edge passes over up to as many empty levels that are spread over fewer than ten atoms.", "run_times": ["r²SCAN and HSE06 on the channel's crystal in our DFT code (8 atoms): 8 s on 16 vCPUs (Intel Xeon).", "melt, quench and vibrations of the glass with PET-MAD, 6 runs (109 atoms): 2,028 to 2,793 s each on 4 vCPUs (AMD EPYC).", "r²SCAN relaxation of the glass in our DFT code, 6 runs (109 atoms): 340 to 1,293 s each on 16 vCPUs (Intel Xeon).", "levels of the glass in our DFT code, once with HSE06 and twice with dielectric-dependent PBE0, 6 runs (109 atoms): 410 to 664 s each on 16 vCPUs (Intel Xeon).", "melt and quench of the insulator on the channel with PET-MAD, 10 runs (277 atoms): 1,027 to 2,147 s each on 16 vCPUs (AMD EPYC).", "r²SCAN relaxation of the stack in our DFT code, 10 runs (373 atoms): 274 to 727 s each on 16 vCPUs (Intel Xeon)."]}